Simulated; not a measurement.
{"formula": "BaAgBiSe3", "space_group": "P2_1/m", "property": "spin–orbit splittings at the band edges", "method": {"name": "r²SCAN with spin–orbit coupling", "program": "dft", "known_error": "In our tests on 11 semiconductors with no atom heavier than tellurium, r²SCAN's split-off energies were typically 5% under the measured ones (in Carrier and Wei, arXiv:cond-mat/0403409), while its gaps are usually too narrow, and its spin splittings have had only one test against measurement (Sakano et al., arXiv:1205.3005)."}, "notes": ["The bands, and so the gap, were made self-consistent with spin–orbit coupling, with no atom moved.", "The crystal has an inversion, which with time reversal keeps every level twofold, so no band's spins are split.", "Coordinates of k are in the reciprocal axes of the conventional cell.", "The remaining notes are on the crystal's structure and ground state.", "r²SCAN+rVV10 puts Cu's and Ag's filled d levels too high, so such a compound's gap is typically 0.6 to 1.1 eV too narrow, and can close.", "With spin–orbit coupling a gap in r²SCAN+rVV10 is usually too narrow, so it needn't be nearer the real one than the gap without."], "structure": {"cell": {"a": 8.703, "b": 4.304, "c": 9.486, "beta": 105.05}, "sites": [["Ag", "2e", 0.0828, 0.25, 0.0867], ["Ba", "2e", 0.2004, 0.25, 0.7516], ["Bi", "2e", 0.6769, 0.25, 0.6541], ["Se", "2e", 0.1002, 0.25, 0.3778], ["Se", "2e", 0.5547, 0.25, 0.3395], ["Se", "2e", 0.7536, 0.25, 0.9782]], "relaxed_in": "r²SCAN+rVV10", "starting_structure": "a calculated one from the Alexandria database"}, "values": {"r²SCAN_gap_without_the_coupling_eV": 1.19, "r²SCAN_gap_with_the_coupling_eV": 0.64, "valence_top_at": "Γ", "conduction_bottom_at": "zone-boundary point k = (0.5, 0, −0.5)", "valence_spin_splitting_meV": 0, "valence_spin_splitting_coefficient_α_eV_Å": 0, "conduction_spin_splitting_meV": 0, "conduction_spin_splitting_coefficient_α_eV_Å": 0}, "ground_state": {"method": "r²SCAN+rVV10", "program": "dft", "energy_above_hull_meV_per_atom": 8, "magnetic_order": "none"}, "notes_on_the_results": {"notes": ["Without the coupling, neither edge is a threefold level that lies clear of the other bands, so no split-off energy is given."]}, "run_times": {"this_property": ["r²SCAN single point, 2 runs (12 atoms): 16 s (30 k-points) and 25 s (120 k-points) on 4 vCPUs (AMD EPYC).", "r²SCAN single point with band energies (12 atoms, 30 k-points, bands at 73 k-points): 14 s on 16 vCPUs (AMD EPYC).", "r²SCAN single point with band energies (12 atoms, 30 k-points, bands at 45 k-points): 26 s on 4 vCPUs (AMD EPYC).", "r²SCAN+SOC single point with band energies (12 atoms, 30 k-points, with a search for the band edges over many further k-points): 22 s on 16 vCPUs (AMD EPYC).", "Together these used 14 vCPU-minutes."]}}